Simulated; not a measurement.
{"formula": "BaI2·2H2O", "space_group": "C2/c", "property": "elastic stiffness", "method": {"name": "r²SCAN, from the stresses under strains of about 1% with the atoms relaxed, at 0 K", "program": "dft", "known_error": "In our tests of r²SCAN on semiconductors and insulators without moments, the bulk modulus was typically 6% from the measured one (167 crystals), and the shear modulus 4%, mostly too high (57)."}, "notes": ["The constants are the independent ones, in Voigt's notation, with x along a and y in the plane of a and b.", "The first three moduli are a polycrystal's, as Hill's means of Reuss's and Voigt's bounds, and they give the sound speeds and the Debye temperature. The hydrostatic bulk modulus is a single crystal's, in the limit of zero pressure. The minimum conductivity is Cahill's estimate of what vibrations alone would carry in the same solid fully disordered, at high temperature, and isn't the crystal's.", "An elastically stable crystal can still have unstable vibrations.", "The values leave out spin–orbit coupling.", "The remaining notes are on the crystal's structure and ground state.", "The gap in r²SCAN is typically 20 to 30% too narrow, by our tests.", "With spin–orbit coupling a gap in r²SCAN is usually too narrow, so it needn't be nearer the real one than the gap without."], "structure": {"cell": {"a": 11.163, "b": 7.622, "c": 8.667, "beta": 112.94}, "sites": [["Ba", "4e", 0, 0.0969, 0.25], ["O", "8f", 0.0061, 0.2178, 0.9424], ["H", "8f", 0.0684, 0.2913, 0.6219], ["H", "8f", 0.0811, 0.2908, 0.9543], ["I", "8f", 0.2107, 0.4804, 0.3494]], "relaxed_in": "r²SCAN", "starting_structure": "a calculated one from the Materials Project"}, "values": {"bulk_modulus_GPa": 23.8, "shear_modulus_GPa": 10.9, "young_modulus_GPa": 28.5, "poisson_ratio": 0.3, "elastically_stable": true, "elastic_constants_GPa": {"C11": 40.9, "C12": 19.3, "C13": 14.4, "C22": 34.6, "C23": 15.8, "C33": 39.9, "C44": 11.5, "C55": 12.8, "C66": 12.9, "C15": 7.4, "C25": 1.5, "C35": -6.4, "C46": 0.9}, "density_g_per_cm3": 4.18, "hydrostatic_bulk_modulus_GPa": 23.7, "bulk_modulus_bounds_GPa": [23.7, 23.8], "shear_modulus_bounds_GPa": [10.1, 11.8], "universal_anisotropy_index": 0.88, "bulk_over_shear_modulus": 2.17, "young_moduli_along_x_y_z_GPa": [23.8, 23.2, 25.6], "linear_compressibilities_along_x_y_z_per_TPa": [12.5, 15.6, 14.0], "longitudinal_sound_speed_km_per_s": 3.03, "transverse_sound_speed_km_per_s": 1.62, "mean_sound_speed_km_per_s": 1.81, "debye_temperature_K": 202, "minimum_lattice_thermal_conductivity_W_per_m_K": 0.49}, "measured": ["Measured: density 4.205 g/cm³."], "ground_state": {"method": "r²SCAN", "program": "dft", "energy_above_hull_meV_per_atom": 0, "magnetic_order": "none"}, "run_times": {"this_property": ["r²SCAN relaxation in a fixed cell for the elastic constants, 9 runs (18 atoms, 60 k-points): from 10 s (2 steps) to 32 s (5 steps) on 16 vCPUs (AMD EPYC), summing to 2.8 min."]}}